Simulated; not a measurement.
{"material": "amorphous W₅₀B₄₀Si₁₀", "nominal_atomic_percent": {"B": 40.0, "Si": 10.0, "W": 50.0}, "how_its_cells_were_made": "The learned potential PET-MAD-S 1.6 cooled 6 melts of about 100 atoms (starting temperature 4400 to 4500 K) at 120 K/ps, with its pressure corrected to DFT's, to 45% of their starting temperature, and then to 300 K in a few ps. VASP, in r²SCAN at one k-point, without spin, then relaxed each glass's atoms and volume at 0 K. So fast a quench leaves more disorder than a real glass has, and the composition may really crystallise or unmix.", "cell": "Number 6 of 6. One cell's values scatter about the glass's.", "atoms_in_the_cell": {"B": 40, "Si": 10, "W": 50}, "structure": {"method": "A learned potential's quench, relaxed in r²SCAN by VASP.", "cubic_cell_side_angstrom": 10.592, "positions_angstrom": {"B": [[6.92, 7.87, 2.38], [0.54, 3.09, 0.61], [0.66, 2.44, 5.48], [9.74, 5.72, 0.33], [1.05, 9.83, 2.09], [3.81, 0.53, 10.52], [8.23, 6.36, 5.55], [0.15, 8.38, 4.62], [0.52, 4.82, 0.99], [0.15, 8.52, 2.73], [2.01, 6.08, 9.82], [0.5, 4.75, 7.32], [7.49, 9.34, 3.03], [10.18, 3.8, 5.55], [1.74, 5.86, 3.77], [1.8, 4.31, 0.02], [5.11, 0.05, 1.17], [2.38, 6.62, 5.2], [2.05, 7.61, 8.67], [4.22, 6.79, 3.25], [5.92, 3.99, 9.54], [7.09, 5.03, 5.78], [3.26, 3.4, 6.33], [7.69, 0.18, 9.55], [8.42, 7.26, 8.55], [5.85, 0.66, 7.63], [7.3, 0.89, 6.81], [4.63, 6.48, 7.81], [5.07, 8.23, 7.93], [3.82, 9.17, 6.98], [0.78, 8.73, 8.74], [4.21, 0.22, 7.28], [6.93, 3.87, 0.71], [8.7, 0.61, 8.17], [8.97, 1.39, 1.74], [10.44, 9.73, 5.63], [0.32, 1.54, 4.11], [7.64, 2.22, 0.59], [5.68, 5.75, 9.17], [8.89, 7.06, 10.25]], "Si": [[5.22, 7.03, 1.4], [0.79, 10.4, 10.56], [3.5, 8.96, 0.95], [1.49, 10.36, 4.27], [6.02, 3.86, 4.41], [2.04, 3.49, 8.06], [7.86, 2.29, 3.27], [9.51, 0.97, 5.53], [3.05, 3.14, 1.97], [6.83, 8.5, 5.28]], "W": [[9.37, 8.0, 6.61], [2.29, 1.36, 6.95], [3.76, 4.53, 9.68], [3.96, 7.28, 9.8], [4.41, 2.09, 8.65], [2.15, 2.01, 10.17], [5.23, 1.74, 3.24], [3.15, 0.53, 2.1], [5.04, 1.97, 5.95], [2.56, 2.08, 4.39], [9.54, 1.51, 10.16], [3.52, 4.69, 4.44], [5.49, 10.13, 9.48], [8.8, 7.6, 3.87], [10.58, 6.28, 2.46], [8.67, 4.7, 4.06], [0.64, 1.51, 2.01], [7.27, 10.58, 1.16], [0.03, 6.61, 8.64], [8.92, 8.43, 1.39], [1.21, 7.98, 0.4], [2.69, 5.67, 1.69], [8.87, 4.89, 7.13], [2.76, 9.82, 8.89], [7.26, 9.41, 7.67], [5.27, 2.28, 0.55], [7.06, 0.3, 4.63], [5.14, 9.15, 2.97], [7.2, 2.26, 8.58], [9.19, 3.66, 1.52], [6.27, 6.35, 4.09], [4.33, 7.51, 5.64], [0.21, 6.06, 5.53], [10.16, 2.42, 7.45], [3.86, 10.28, 5.02], [6.75, 6.76, 7.21], [7.85, 5.18, 9.57], [9.31, 9.2, 9.51], [2.58, 5.77, 7.29], [10.35, 4.04, 9.43], [0.15, 10.5, 7.61], [5.19, 4.6, 2.14], [7.82, 2.83, 5.88], [6.73, 7.75, 9.95], [2.34, 8.12, 3.33], [7.64, 5.98, 1.56], [5.26, 4.44, 7.02], [1.7, 8.52, 6.33], [9.52, 10.41, 3.35], [0.73, 3.84, 3.6]]}}, "density": {"method": "The volume that VASP's r²SCAN gave after the learned potential's quench.", "known_error": "Against 31 measured amorphous metals it was 3% high on average, and its root-mean-square error in a change was 9%.", "g_per_cm3": 13.8}, "resistivity": {"method": "Calculated by the Kubo–Greenwood formula, in r²SCAN without spin, by our plane-wave PAW DFT code, at 500 eV on a shifted 3×3×3 mesh. The formula's delta function is broadened to a half-width of 0.1 eV at 1/e of its height. The conductivity is averaged over the axes. The structure is VASP's relaxed one, with no thermal motion, so the temperature enters only by the Fermi function. Spin–orbit coupling, localisation beyond the cell, and a real sample's impurities, voids and surfaces are left out.", "known_error": "It narrowly missed our bar on 93 measured amorphous metals with under 40% of Mn, Fe and Co. It was about 10% low on average, and the root-mean-square error of the logarithm was 26% (32% among films), against 53% for one constant. By a split made afterwards, the 71 that are based on transition metals give 21% against 28%, with 83% of clearly different pairs in the right order, where our bar is 85%. All ten that measure over 300 µΩ cm came out at 0.4 to 0.7 of that. Only one of the 93 held nitrogen, and none was a boride or phosphide of an early transition metal.", "cautions": ["Some of these results are doubtful; see the notes after them."], "at_300_k_microohm_cm": 191.0, "at_other_broadenings_microohm_cm": {"0.05 eV": 232.0, "0.2 eV": 181.0, "0.4 eV": 171.0}, "notes_on_the_results": {"cautions": ["In this cell, the program found no broadening at which the conductivity is level at 300 K.", "Halving or doubling the broadening changes it by over a fifth, so it isn't converged.", "Among the checked alloys that were calculated at 100 to 200 µΩ cm, one constant did as well as this method (22%), so a small difference from another such alloy may not be real."]}}, "density_of_states": {"method": "Our sums over the same levels, in r²SCAN without spin, by our plane-wave PAW DFT code, each broadened by exp(−x²/s²) with s = 0.15 eV, and counting both spins.", "known_error": "It wasn't checked against measurements. A measured Sommerfeld coefficient is larger than the bare one, by the electrons' coupling to vibrations and spins.", "at_the_fermi_level_per_ev_and_atom": 0.36}, "run_times": ["r²SCAN ground state and Kubo–Greenwood sums in our DFT code (100 atoms): 101 s on 16 vCPUs (AMD EPYC)."]}